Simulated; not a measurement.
{"formula": "Tl2HgSiF6", "space_group": "C2/m", "property": "refractive index and optical absorption", "method": {"name": "r²SCAN with spin–orbit coupling, by independent particles, with the shift that would give HSE06's gap without the coupling, and without excitons, local fields or phonons", "program": "dft", "known_error": "In our tests it missed 15 measured gaps of compounds of Tl, Pb or Bi by 0.4 eV on average, mostly too low, and eight refractive indices were 4% too high."}, "notes": ["Each transition is smeared by 0.1 eV, which limits how well an onset is placed.", "In our tests on five halides of Tl or Pb, HSE06's gap with the coupling was 0.4 to 1.0 eV narrower than the measured one.", "The remaining notes are on the crystal's structure and ground state.", "Without spin–orbit coupling, the gap in r²SCAN of a halide of Tl or Pb is typically about 10% too narrow.", "With spin–orbit coupling a gap in r²SCAN is usually too narrow, so it needn't be nearer the real one than the gap without."], "values": {"refractive_index_at_long_wavelengths": 1.91, "electronic_permittivity": 3.65, "refractive_index_at_589_nm": 2.0, "refractive_index_at_589_nm_by_polarisation": {"perpendicular to the ab plane": 1.87, "along b": 2.02, "along a": 2.09}, "birefringence_at_long_wavelengths": 0.159, "birefringence_at_589_nm": 0.221, "abbe_number": 14, "onset_of_direct_absorption_at_1_per_μm_eV": 3.91, "onset_above_band_gap_eV": 0.77, "onset_of_direct_absorption_at_10_per_μm_eV": 3.94, "direct_absorption_at_589_nm_per_μm": 0, "efficiency_of_an_ideal_solar_cell_0.5_μm_thick_by_direct_absorption_percent": 0.1}, "structure": {"cell": {"a": 10.162, "b": 5.511, "c": 7.12, "beta": 114.86}, "sites": [["Tl", "4i", 0.2499, 0, 0.7626], ["Hg", "2a", 0, 0, 0], ["Si", "2d", 0, 0.5, 0.5], ["F", "4i", 0.3697, 0, 0.2539], ["F", "8j", 0.0917, 0.2818, 0.4352]], "relaxed_in": "r²SCAN", "starting_structure": "a calculated one from the Alexandria database"}, "ground_state": {"method": "r²SCAN", "program": "dft", "energy_above_hull_meV_per_atom": 35, "magnetic_order": "none"}, "notes_on_the_results": {"notes": ["Every transition is moved up by 0.30 eV, which without the coupling would make the least direct gap 4.30 eV, as in HSE06. The coupling narrows r²SCAN's least direct gap by 0.39 eV, to 3.61 eV, which the shift makes 3.91 eV. It narrows r²SCAN's band gap by 0.19 eV, and the same change turns the 3.33 eV in HSE06 into 3.15 eV.", "The polarisations' onsets lie close together: their spread, from where one reaches 1 per μm to where all do, is 0.05 eV.", "Up to 11 eV, the mean ε₂, smoothed by 0.1 eV, has peaks of 5.4 at 4.3 eV, 5.8 at 5.9 eV, 2.9 at 7.1 eV and 2.0 at 9.6 eV.", "Sunlight (AM1.5G) offers 1.2 mA/cm² above the band gap of 3.15 eV, of which a film 500 nm thick on a mirror, with no reflection at its front, absorbs 0.0 by direct transitions. With only the radiative loss of a perfect absorber with that gap, a film's efficiency would be 0.1%. With so indirect a gap a real film also absorbs with a phonon's help, as silicon does, and could be far more efficient.", "Without the coupling, by the same functional and shift, absorption would reach 1 per μm at 4.30 eV, which is 0.97 eV above its band gap of 3.33 eV; the index at 589 nm would be 1.96; the Abbe number would be 15.8; a film's efficiency would be 0.0%.", "The remaining notes are on the crystal's structure and ground state.", "The crystal's relaxation began in space group P-1 with 10 atoms in the primitive cell, and ended within 0.03 Å of the higher symmetry of space group C2/m."]}, "run_times": {"this_property": ["r²SCAN single point (10 atoms, 48 k-points): 6 s on 4 vCPUs (AMD EPYC).", "r²SCAN single point (10 atoms, 245 k-points): 13 s on 16 vCPUs (Intel Xeon).", "HSE06 single point with band energies (10 atoms, 32 k-points, bands at 5 k-points): 11 s on 16 vCPUs (Intel Xeon).", "r²SCAN+SOC single point with band energies (10 atoms, 48 k-points, with a search for the band edges over many further k-points): 13 s on 16 vCPUs (Intel Xeon).", "r²SCAN+SOC single point with independent-particle optics (10 atoms, 180 k-points, 1,440-point k-mesh for the optics, 74 empty bands): 52 min on 16 vCPUs (Intel Xeon).", "r²SCAN single point with independent-particle optics (10 atoms, 180 k-points, 1,440-point k-mesh for the optics, 37 empty bands): 1.7 min on 16 vCPUs (Intel Xeon).", "r²SCAN single point with independent-particle optics (10 atoms, 100 k-points, 37 empty bands, k·p interpolation between the k-points): 9.8 min on 4 vCPUs (Intel Xeon).", "Together these used 15 vCPU-hours."]}}